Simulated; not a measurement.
{"formula": "BiCuP2Se6", "space_group": "R-3", "property": "phonon spectrum", "method": {"name": "harmonic phonons by finite displacements in r²SCAN+rVV10", "program": "The DFT code for the forces and phonopy 4.13 for the interpolation, with our own scripts for the force constants and sums", "known_error": "In our tests of r²SCAN on insulators without moments, the highest optical frequency at Γ, without any longitudinal shift, was typically 1.3% from the measured one (91 crystals) and the entropy at 298 K 1.2% (62), with nine in ten within about 6 and 4%, but one soft polar mode was 30% too low."}, "notes": ["The force constants are from frozen waves at 4 distinct wavevectors, on a superlattice that is at least 13 Å across.", "The LO–TO splitting is from Born charges and ε∞ found by perturbation theory with r²SCAN.", "The optical frequencies at Γ are without the shift of the longitudinal modes.", "The sums over the modes are given whether or not the crystal survives to each temperature, and leave out anharmonicity and thermal expansion.", "An instability between the calculated wavevectors could be missed, as could a weak one to a uniform strain.", "The Debye temperature is that of a Debye spectrum with the same mean frequency, and can lie far from the usual one, which rests on the sound waves.", "The dispersion's lines are in the reciprocal axes of the conventional cell, and run from Γ up to the wave that doubles the primitive cell. A point with * is interpolated, which is least sure for the lowest branches, and can make a real mode imaginary. At ζ = 0 the longitudinal modes have their shift for that direction.", "Wavevectors q are in the reciprocal axes of the conventional cell.", "The vibrations are calculated without spin–orbit coupling, which can shift them with such heavy atoms.", "The remaining notes are on the crystal's structure and ground state.", "r²SCAN+rVV10 puts Cu's and Ag's filled d levels too high, so such a compound's gap is typically 0.6 to 1.1 eV too narrow, and can close.", "With spin–orbit coupling a gap in r²SCAN+rVV10 is usually too narrow, so it needn't be nearer the real one than the gap without."], "caution": "The crystal's structure or ground state is in some doubt; see the notes after the results.", "values": {"has_imaginary_modes": false, "highest_frequency_cm-1": 465, "optical_frequencies_at_gamma_cm-1": [22, 22, 38, 43, 43, 48, 49, 50, 50, 60, 68, 72, 72, 75, 75, 99, 100, 100, 101, 101, 105, 110, 110, 115, 115, 140, 140, 140, 140, 141, 145, 149, 152, 158, 158, 160, 160, 183, 183, 209, 210, 210, 210, 210, 212, 295, 296, 408, 408, 408, 408, 447, 447, 448, 448, 449, 449], "highest_longitudinal_frequency_at_gamma_cm-1": 455, "frequencies_at_zone_boundary_cm-1": {"q = (0, 0, 3/2)": [15, 15, 15, 15, 26, 28, 45, 45, 48, 48, 48, 49, 61, 68, 73, 73, 75, 75, 99, 99, 101, 101, 103, 103, 110, 110, 116, 116, 140, 140, 140, 140, 143, 143, 149, 152, 158, 158, 161, 161, 183, 185, 210, 210, 210, 210, 210, 211, 296, 296, 408, 408, 408, 408, 447, 447, 448, 448, 448, 450], "q = (0, 1/2, 1)": [26, 33, 38, 41, 44, 47, 47, 52, 52, 54, 60, 61, 67, 68, 72, 75, 80, 81, 86, 91, 97, 98, 104, 104, 117, 120, 120, 125, 128, 131, 136, 136, 138, 139, 157, 158, 159, 160, 165, 166, 179, 180, 199, 200, 206, 208, 211, 212, 295, 295, 414, 416, 419, 420, 448, 449, 452, 455, 461, 465], "q = (1/2, 0, 1/2)": [28, 32, 37, 43, 45, 47, 49, 50, 52, 53, 59, 62, 67, 68, 71, 75, 80, 80, 88, 89, 97, 97, 103, 104, 119, 120, 121, 124, 129, 130, 135, 137, 138, 139, 157, 158, 159, 160, 164, 167, 179, 180, 199, 200, 206, 208, 211, 212, 295, 295, 415, 416, 419, 420, 448, 449, 452, 455, 461, 463]}, "dispersion_cm-1": {"(ζ, 0, 0)": {"ζ = 0": [0, 0, 0, 22, 22, 38, 43, 43, 48, 49, 50, 50, 60, 68, 72, 75, 75, 76, 99, 100, 101, 101, 102, 105, 110, 115, 115, 122, 140, 140, 140, 141, 143, 145, 149, 152, 158, 158, 160, 168, 183, 183, 209, 210, 210, 210, 210, 212, 295, 296, 408, 408, 408, 414, 447, 447, 448, 449, 449, 455], "ζ = 3/4*": [17, 28, 34, 35, 45, 46, 47, 49, 52, 53, 55, 56, 61, 66, 71, 71, 75, 76, 94, 96, 98, 99, 101, 102, 116, 119, 120, 122, 133, 133, 135, 139, 140, 141, 156, 158, 159, 160, 164, 166, 178, 180, 204, 205, 208, 208, 212, 213, 295, 295, 412, 413, 414, 416, 448, 449, 450, 452, 455, 458], "ζ = 3/2": [26, 33, 38, 41, 44, 47, 47, 52, 52, 54, 60, 61, 67, 68, 72, 75, 80, 81, 86, 91, 97, 98, 104, 104, 117, 120, 120, 125, 128, 131, 136, 136, 138, 139, 157, 158, 159, 160, 165, 166, 179, 180, 199, 200, 206, 208, 211, 212, 295, 295, 414, 416, 419, 420, 448, 449, 452, 455, 461, 465]}, "(ζ, ζ, 0)": {"ζ = 0": [0, 0, 0, 22, 22, 38, 43, 43, 48, 49, 50, 50, 60, 68, 72, 75, 75, 76, 99, 100, 101, 101, 102, 105, 110, 115, 115, 122, 140, 140, 140, 141, 143, 145, 149, 152, 158, 158, 160, 168, 183, 183, 209, 210, 210, 210, 210, 212, 295, 296, 408, 408, 408, 414, 447, 447, 448, 449, 449, 455], "ζ = 1/3*": [35, 36, 39, 42, 49, 49, 52, 52, 55, 55, 56, 58, 65, 66, 68, 74, 78, 78, 90, 92, 96, 101, 105, 105, 112, 114, 125, 127, 127, 129, 130, 131, 138, 142, 159, 159, 162, 163, 163, 163, 183, 183, 197, 197, 206, 207, 211, 211, 296, 296, 417, 419, 419, 421, 449, 449, 454, 459, 459, 460], "ζ = 1/2": [26, 33, 38, 41, 44, 47, 47, 52, 52, 54, 60, 61, 67, 68, 72, 75, 80, 81, 86, 91, 97, 98, 104, 104, 117, 120, 120, 125, 128, 131, 136, 136, 138, 139, 157, 158, 159, 160, 165, 166, 179, 180, 199, 200, 206, 208, 211, 212, 295, 295, 414, 416, 419, 420, 448, 449, 452, 455, 461, 465]}, "(0, 0, ζ)": {"ζ = 0": [0, 0, 0, 22, 22, 38, 43, 43, 49, 49, 50, 50, 60, 68, 72, 72, 75, 75, 100, 100, 101, 101, 103, 105, 110, 110, 115, 115, 140, 140, 140, 140, 141, 145, 149, 152, 158, 158, 160, 160, 183, 186, 209, 210, 210, 210, 210, 212, 296, 296, 408, 408, 408, 408, 447, 447, 448, 448, 449, 449], "ζ = 3/4*": [8, 8, 14, 20, 20, 35, 43, 43, 48, 49, 49, 49, 61, 68, 73, 73, 75, 75, 99, 99, 101, 101, 103, 104, 110, 110, 116, 116, 140, 140, 140, 140, 141, 144, 149, 152, 158, 158, 161, 161, 183, 185, 209, 209, 210, 210, 210, 211, 296, 296, 407, 407, 408, 408, 447, 447, 448, 448, 448, 449], "ζ = 3/2": [15, 15, 15, 15, 26, 28, 45, 45, 48, 48, 48, 49, 61, 68, 73, 73, 75, 75, 99, 99, 101, 101, 103, 103, 110, 110, 116, 116, 140, 140, 140, 140, 143, 143, 149, 152, 158, 158, 161, 161, 183, 185, 210, 210, 210, 210, 210, 211, 296, 296, 408, 408, 408, 408, 447, 447, 448, 448, 448, 450]}}, "density_of_states": {"bin_width_cm-1": 25, "percent_of_modes": [1, 11, 15, 9, 10, 10, 10, 5, 9, 0, 0, 3, 0, 0, 0, 0, 7, 4, 6]}, "mean_frequency_cm-1": 173, "mean_frequency_by_element_cm-1": {"Bi": 75, "Cu": 116, "P": 362, "Se": 136}, "debye_temperature_of_the_mean_frequency_K": 332, "widest_gap_cm-1": 111, "branch_groups": [{"branches": 40, "range_cm-1": [0, 168], "kinetic_energy_percent": {"Se": 70, "Bi": 15}}, {"branches": 2, "range_cm-1": [177, 186], "kinetic_energy_percent": {"Se": 87}}, {"branches": 6, "range_cm-1": [197, 213], "kinetic_energy_percent": {"Se": 66, "Cu": 32}}, {"branches": 2, "range_cm-1": [295, 296], "kinetic_energy_percent": {"P": 57, "Se": 42}}, {"branches": 4, "range_cm-1": [407, 421], "kinetic_energy_percent": {"P": 84, "Se": 16}}, {"branches": 6, "range_cm-1": [447, 465], "kinetic_energy_percent": {"P": 87, "Se": 13}}], "zero_point_energy_meV_per_atom": 32.2, "vibrational_free_energy_meV_per_atom": {"50 K": 31, "100 K": 25, "200 K": 1, "298 K": -33, "600 K": -180, "1000 K": -433}, "vibrational_entropy_J_per_K_mol_atoms": {"50 K": 6.7, "100 K": 15.8, "200 K": 28.9, "298 K": 37.8, "600 K": 54.4, "1000 K": 67.0}, "isochoric_heat_capacity_J_per_K_mol_atoms": {"50 K": 9.8, "100 K": 16.3, "200 K": 21.2, "298 K": 23.0, "600 K": 24.4, "1000 K": 24.7}, "isochoric_specific_heat_at_298_K_J_per_g_K": 0.284, "mean_on_site_force_constant_N_per_m": {"Bi": 94, "Cu": 69, "P": 271, "Se": 118}, "rms_displacement_along_one_axis_at_298_K_Å": {"Bi": 0.138, "Cu": 0.169, "P": 0.125, "Se": 0.145}, "rms_displacement_along_one_axis_at_0_K_Å": {"Bi": 0.038, "Cu": 0.058, "P": 0.048, "Se": 0.048}, "rms_displacement_by_axis_at_298_K_Å": {"Bi": {"c": 0.181, "perpendicular to c": 0.111}, "Cu": {"c": 0.228, "perpendicular to c": 0.13}, "P": {"c": 0.159, "perpendicular to c": 0.104}, "Se": {"c": 0.185, "perpendicular to c": 0.121}}}, "structure": {"cell": {"a": 6.569, "c": 40.469}, "sites": [["Bi", "6c", 0, 0, 0.0909], ["Cu", "6c", 0, 0, 0.3837], ["P", "6c", 0, 0, 0.2205], ["P", "6c", 0, 0, 0.2765], ["Se", "18f", 0.0059, 0.3544, 0.3723], ["Se", "18f", 0.0093, 0.6245, 0.1272]], "relaxed_in": "r²SCAN+rVV10", "starting_structure": "a calculated one from the Open Quantum Materials Database"}, "ground_state": {"method": "r²SCAN+rVV10", "program": "dft", "energy_above_hull_meV_per_atom": 5, "magnetic_order": "none"}, "notes_on_the_results": {"notes": ["The zone's boundary is listed only where a wave doubles the cell. The softest mode there has 56% of its kinetic energy on Se and 26% on Bi, and moves the atoms mostly perpendicular to c.", "The remaining notes are on the crystal's structure and ground state.", "The ground state's band edges weren't searched for again with spin–orbit coupling, so its gap with that may be too wide."]}, "run_times": {"this_property": ["r²SCAN+rVV10 single point, 91 runs: from 22 s (20 atoms, 128 k-points) to 4.1 min (40 atoms, 64 k-points) on 16 vCPUs (AMD EPYC), summing to 3.3 h.", "r²SCAN DFPT permittivity and Born charges with their ground state (20 atoms, 32 k-points, 108-point k-mesh for the density and further k-points of its own for the field's response): 4.0 min on 16 vCPUs (AMD EPYC).", "phonopy, phonon spectrum and thermal properties from given force constants (20 atoms): 17 s on 4 vCPUs (Intel Xeon).", "phonopy, phonon density of states from given force constants (20 atoms): 7 s on 4 vCPUs (Intel Xeon).", "phonopy, phonon dispersion from given force constants (20 atoms): 2 s on 4 vCPUs (Intel Xeon).", "Together these used 54 vCPU-hours."]}}